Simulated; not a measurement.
{"formula": "C6H8N4O6S2", "space_group": "C2/c", "property": "electric field gradients and quadrupole couplings", "method": {"name": "r²SCAN+rVV10", "program": "dft", "known_error": "In our tests on 74 crystals, 83 quadrupole couplings of various elements lay typically 10% from the measured ones, and within 25% four times in five, though small ones can be far off."}, "notes": ["The gradients are for atoms at rest. Vzz is the tensor's principal value of largest size. A coupling is the size of eQVzz/h, for the isotope's tabulated quadrupole moment Q (Stone, IAEA, INDC(NDS)-0833, 2021). A site's number counts its element's sites in the structure's order.", "Our tests had no ²H, and no ¹⁴N in a molecule. Where water or a CH₃, NH₃ or NH₄ group turns, a measured coupling is an average, and can be far smaller.", "The remaining notes are on the crystal's structure and ground state.", "In a crystal of molecules, the gap in r²SCAN+rVV10 was typically 35 to 45% narrower than by G₀W₀ in our tests."], "structure": {"cell": {"a": 7.566, "b": 10.274, "c": 13.113, "beta": 98.82}, "sites": [["C", "8f", 0.0189, 0.062, 0.4782], ["C", "8f", 0.0185, 0.1855, 0.9862], ["C", "8f", 0.0997, 0.0833, 0.3909], ["H", "8f", 0.0309, 0.3736, 0.4506], ["H", "8f", 0.0798, 0.216, 0.9209], ["H", "8f", 0.1505, 0.0163, 0.3388], ["H", "8f", 0.1632, 0.2642, 0.323], ["O", "8f", 0.0508, 0.4631, 0.9058], ["O", "8f", 0.2059, 0.3278, 0.7939], ["O", "8f", 0.217, 0.4336, 0.2819], ["N", "8f", 0.0373, 0.2731, 0.4508], ["N", "8f", 0.108, 0.2113, 0.3767], ["S", "8f", 0.1184, 0.4512, 0.8072]], "relaxed_in": "r²SCAN+rVV10", "starting_structure": "a measured one from the Crystallography Open Database"}, "values": {"sites": {"C1": {"Vzz_1e21_V_per_m2": 1.04, "asymmetry": 0.2}, "C2": {"Vzz_1e21_V_per_m2": -2.86, "asymmetry": 0.31}, "C3": {"Vzz_1e21_V_per_m2": -2.96, "asymmetry": 0.35}, "H1": {"Vzz_1e21_V_per_m2": 2.63, "asymmetry": 0.17, "isotope": "2H", "quadrupole_coupling_size_MHz": 0.182, "highest_NQR_line_MHz": 0.144}, "H2": {"Vzz_1e21_V_per_m2": 2.75, "asymmetry": 0.07, "isotope": "2H", "quadrupole_coupling_size_MHz": 0.19, "highest_NQR_line_MHz": 0.146}, "H3": {"Vzz_1e21_V_per_m2": 2.7, "asymmetry": 0.09, "isotope": "2H", "quadrupole_coupling_size_MHz": 0.186, "highest_NQR_line_MHz": 0.144}, "H4": {"Vzz_1e21_V_per_m2": 2.85, "asymmetry": 0.13, "isotope": "2H", "quadrupole_coupling_size_MHz": 0.197, "highest_NQR_line_MHz": 0.154}, "O1": {"Vzz_1e21_V_per_m2": 12.1, "asymmetry": 0.19, "isotope": "17O", "quadrupole_coupling_size_MHz": 7.49, "highest_NQR_line_MHz": 2.23}, "O2": {"Vzz_1e21_V_per_m2": 11.9, "asymmetry": 0.21, "isotope": "17O", "quadrupole_coupling_size_MHz": 7.34, "highest_NQR_line_MHz": 2.18}, "O3": {"Vzz_1e21_V_per_m2": 12.0, "asymmetry": 0.2, "isotope": "17O", "quadrupole_coupling_size_MHz": 7.4, "highest_NQR_line_MHz": 2.2}, "N1": {"Vzz_1e21_V_per_m2": 7.05, "asymmetry": 0.68, "Vzz_axis": "towards a neighbouring N", "isotope": "14N", "quadrupole_coupling_size_MHz": 3.48, "highest_NQR_line_MHz": 3.2}, "N2": {"Vzz_1e21_V_per_m2": 7.05, "asymmetry": 0.7, "Vzz_axis": "towards a neighbouring N", "isotope": "14N", "quadrupole_coupling_size_MHz": 3.49, "highest_NQR_line_MHz": 3.23}, "S": {"Vzz_1e21_V_per_m2": 0.9, "asymmetry": 0.51, "isotope": "33S", "quadrupole_coupling_size_MHz": 1.52, "highest_NQR_line_MHz": 0.791}}}, "ground_state": {"method": "r²SCAN+rVV10", "program": "dft", "energy_above_hull_meV_per_atom": 217, "magnetic_order": "none"}, "notes_on_the_results": {"notes": ["By Löwdin's projections, N1's p orbital along the axis of Vzz holds 1.05 electrons, and the two across it 1.40 each on average; N2's p orbital along the axis of Vzz holds 1.05 electrons, and the two across it 1.39 each on average. These counts move charge from anions to cations, so they compare only between sites with like neighbours, and to about 0.03 electron. In our tests such counts followed large changes of a gradient, but not always those of about 10%."]}, "run_times": {"this_property": ["r²SCAN+rVV10 single point with electric field gradients (52 atoms, 96 k-points): 14 s on 16 vCPUs (AMD EPYC).", "r²SCAN+rVV10 single point (52 atoms, 96 k-points): 25 s on 16 vCPUs (AMD EPYC).", "Together these used 10 vCPU-minutes."]}}